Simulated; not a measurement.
{"formula": "K3AlAs2", "space_group": "P-1", "property": "refractive index and optical absorption", "method": {"name": "r²SCAN+rVV10 by independent particles, moved to HSE06's gap, without excitons, local fields, phonons or spin–orbit coupling", "program": "dft", "known_error": "In our tests on 54 crystals with direct gaps over 1.2 eV, it missed the refractive index measured below the gap by 3% on average, while Abbe numbers were about a quarter too high, and absorption near the edge was often only half the measured."}, "notes": ["The onsets share the error of HSE06's gap. In our tests on 150 semiconductors to which it gave 1 to 4 eV, HSE06 missed the measured gap by 0.3 eV on average, and was up to about 1 eV too narrow in ionic ones."], "caution": "Some of these results are doubtful; see the notes after them.", "structure": {"cell": {"a": 8.983, "b": 12.05, "c": 15.443, "alpha": 96.96, "beta": 106.77, "gamma": 108}, "sites": [["K", "2i", 0.0122, 0.2611, 0.317], ["K", "2i", 0.0182, 0.101, 0.6941], ["K", "2i", 0.0698, 0.3923, 0.5897], ["K", "2i", 0.1531, 0.5812, 0.9757], ["K", "2i", 0.1701, 0.0747, 0.1562], ["K", "2i", 0.2157, 0.5809, 0.257], ["K", "2i", 0.3061, 0.8743, 0.9796], ["K", "2i", 0.3323, 0.7443, 0.6179], ["K", "2i", 0.3847, 0.3994, 0.8519], ["K", "2i", 0.3994, 0.8793, 0.4155], ["K", "2i", 0.4198, 0.0698, 0.7543], ["K", "2i", 0.4643, 0.4178, 0.3086], ["Al", "2i", 0.0867, 0.2318, 0.9468], ["Al", "2i", 0.1683, 0.1109, 0.5098], ["Al", "2i", 0.4173, 0.3559, 0.5088], ["Al", "2i", 0.4287, 0.2815, 0.0771], ["As", "2i", 0.1337, 0.9061, 0.54], ["As", "2i", 0.172, 0.7942, 0.1586], ["As", "2i", 0.2269, 0.373, 0.0948], ["As", "2i", 0.2775, 0.1284, 0.9315], ["As", "2i", 0.2852, 0.5112, 0.4614], ["As", "2i", 0.3023, 0.6635, 0.8147], ["As", "2i", 0.3071, 0.1582, 0.3916], ["As", "2i", 0.3661, 0.2797, 0.646]], "relaxed_in": "r²SCAN+rVV10", "starting_structure": "a measured one from the Crystallography Open Database"}, "values": {"refractive_index_at_long_wavelengths": 2.44, "electronic_permittivity": 5.96, "refractive_index_at_589_nm": 2.79, "refractive_index_at_589_nm_by_polarisation": {"at 22° from c": 2.6, "at 27° from b": 2.75, "at 29° from a": 3.01}, "birefringence_at_long_wavelengths": 0.216, "birefringence_at_589_nm": 0.409, "abbe_number": null, "onset_of_direct_absorption_at_1_per_μm_eV": 1.44, "onset_above_band_gap_eV": 0.28, "onset_of_direct_absorption_at_10_per_μm_eV": 2.63, "direct_absorption_at_589_nm_per_μm": 5.3, "efficiency_of_an_ideal_solar_cell_0.5_μm_thick_by_direct_absorption_percent": 23.9}, "ground_state": {"method": "r²SCAN+rVV10", "program": "dft", "energy_above_hull_meV_per_atom": 0, "magnetic_order": "none"}, "notes_on_the_results": {"notes": ["Every transition is moved up by 0.32 eV, which makes the least direct gap 1.16 eV, as in HSE06. That is also its band gap.", "The transition across r²SCAN+rVV10's least direct gap, at Γ, is forbidden or nearly so: its Kane energy 2|p|²/m is under 0.01 eV. The first transition at that point whose mean Kane energy is 1 eV or more lies 0.49 eV higher.", "Some polarisation reaches 1 per μm at 1.36 eV, and at 1.65 eV all of them do, a spread of 0.29 eV. The first polarisation lies at 8° from a and the last at 24° from c, 88° apart.", "Up to 8 eV, the mean ε₂, smoothed by 0.1 eV, has a peak of 8.7 at 4.7 eV.", "Light of 589 nm lies above the direct gap, so the index there is the real part of a complex one, which we haven't tested and which can change fast with the wavelength. The mean index rises by 0.1684 from 656 to 486 nm, for an Abbe number of 10.6, which doesn't count, since the crystal absorbs at or near those wavelengths.", "Sunlight (AM1.5G) offers 42.2 mA/cm² above the band gap of 1.16 eV, of which a film 500 nm thick on a mirror, with no reflection at its front, absorbs 30.4. With only the radiative loss of a perfect absorber with that gap, a film's efficiency would be 23.9%.", "The remaining notes are on the crystal's structure and ground state.", "At its size, the gap in r²SCAN+rVV10 is typically 20 to 40% too narrow, by our tests, and can be under half the real one."]}, "run_times": {"this_property": ["HSE06 single point with band energies (48 atoms, 4 k-points, bands at 6 k-points): 2.7 min on 32 vCPUs (Intel Xeon).", "r²SCAN+rVV10 single point with independent-particle optics (48 atoms, 24 k-points, 496 bands, k·p interpolation between the k-points): 6.7 min on 16 vCPUs (Intel Xeon).", "r²SCAN+rVV10 single point with independent-particle optics (48 atoms, 24 k-points, 1 k-point for the optics, 76 empty bands): 3.6 min on 16 vCPUs (Intel Xeon).", "Together these used 4.2 vCPU-hours."]}}